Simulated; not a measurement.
{"property": "XPS core-level shifts at a defect", "host": "α-Al₂O₃", "formula": "Al2O3", "space_group": "R-3c", "defect": "La on a site of Al next to Zn on a site of Al", "symbol": "La_Al–Zn_Al(-1)", "charge": -1, "series": ["Core-level shifts of Zn in α-Al₂O₃", "Core-level shifts of the host's atoms around a guest on a site of Al next to Zn on a site of Al in α-Al₂O₃"], "method": "Every value is calculated by DFT, and not measured, in the plane-wave PAW program VASP 6.6.1. The cell has 190 sites, on a lattice from r²SCAN in our DFT code, with one mean-value k-point, a cutoff of 410 eV, a finer grid for the density than usual and the PAW files Al_GW, La, O and Zn. The start is the lowest state of this charge in an earlier search of many sites, shapes and spins, in r²SCAN and HSE06. Its relaxation is in the meta-GGA r²SCAN, as a closed shell. That state's bonds, charges and core levels are used to choose at most three atoms, within 5.5 Å of the defect. On that structure, r²SCAN, the screened hybrid HSE06 and the GGA PBEsol give each one's binding energy as the difference of two total energies (ΔSCF), without and with a whole core hole. Its electron leaves the cell, the valence electrons relax, and the atoms and the other core electrons are held. The hole has no spin, and there is no spin–orbit coupling. Such an energy holds a constant of the PAW file, so only its shift is given, from a reference in the same supercell. Our own code aligns each cell with the perfect one by its far atoms' core levels, and takes out the potential of a charged defect's images, as Kumagai and Oba's point charges (Phys. Rev. B 89, 195205) in the crystal's calculated static permittivity. Bader charges are from critic2, with the smooth valence density summed in the whole density's basins, so they can differ from all-electron ones. The warm-ups start from neutral atoms' density, which in a charged cell draws a harmless warning from VASP's mixer (BRMIX).", "definitions": "A positive shift is to a higher binding energy. It's that between two peaks of one sample, with one Fermi level, in the limit of few defects. A defect that moves the Fermi level also moves all the peaks together, which isn't counted. A charged defect's own potential is counted, with no screening by free carriers or by a nearby defect of the other sign. The initial-state part is from the Kohn–Sham core level in the ground state, and the screening part is the rest, which is negative where the electrons screen the hole better than at the reference. The final state is the one that an SCF with a closed shell reached, and there are no satellites, widths or intensities. Few atoms lie beside a dilute defect, so a shift doesn't show that its peak could be seen. A small v is a vacancy.", "lab_check": "This method missed its lab check, whose mark was a mean miss of 25%. On 36 shifts of a host's atom with one or two known bonds changed, r²SCAN's mean miss was 0.63 eV, or 56% of the measured shifts' mean size (59% in HSE06 and 52% in PBEsol). Of the 34 that were measured at 0.3 eV or more, it gave 33 the right sign and 1 almost no shift, but it gave the smaller shift of Si–H in silicon the wrong sign. All are lines of O, C, Si, Ge or As, so no metal's line was checked, and none was measured at a lone defect in a bulk crystal. They are of the same bond at a surface, at an interface or in a film, where its strain, screening and charge differ. Our shift was too large in 13 of the 14 where our defect was charged (mostly O–H), and too small in 15 of the 22 where it was neutral. On 6 shifts between two forms of a guest, mostly in heavily doped or implanted samples, r²SCAN's mean miss was 2.55 eV (89%), with every sign right. Most of that miss is from two shifts in SiO₂ between forms of opposite charge, which it made about 2.5 times too large.", "known_error": "In our tests in r²SCAN, a cell about twice as large moved 35 shifts at 16 charged defects by a mean 0.02 eV (1.5% of their mean size) and at most 0.08, and 12 shifts at 6 neutral ones by a mean 0.04 eV (6%) and at most 0.15, at a deep defect in silicon. A cutoff of 600 eV with harder PAW files for the light elements moved 20 shifts by a mean 0.01 eV (0.7%). Like atoms' core levels in the perfect cells differ by up to 0.04 eV, and mostly by under 0.01, so a shift of under 0.1 eV means little. Searching 61 defects again, with three times the random moves, found a lower state at 7 of their 183 stable charges (4%).", "notes": ["La's own line isn't given, as charge that falls into its 4f shell splits that line.", "In our tests on a few gas molecules, the frozen core of this PAW file for Al put two Al 2p shifts a mean 0.15 eV (12%) off all-electron ΔSCF's in PySCF."], "lines": [{"line": "Zn 2p", "atom": "Zn1", "which": "the defect's own Zn", "neighbours_in_r²SCAN": "6 O at 1.91 to 2.27 Å", "Bader_charge_in_r²SCAN_e": 1.35, "against": "the line of Zn_Al(-1) in the same crystal", "shift_eV": {"r²SCAN": 0.13, "HSE06": 0.13, "PBEsol": 0.12}, "agreement_between_methods": "The three methods agree on the sign. They span 0.01 eV, or 8% of their mean size.", "parts_in_r²SCAN_eV": {"initial_state": 0.18, "screening": -0.05}, "alignment_and_images_included_in_r²SCAN_eV": 0.17, "reference_sites_in_r²SCAN": [{"neighbours": "6 O at 1.94 to 2.19 Å", "Bader_charge_e": 1.35}]}, {"line": "O 1s", "atom": "O6", "which": "the O whose bonds the defect changes most, or one of several such, which is on or near a site of its own, 2.1 Å from the nearest part of the defect", "neighbours_in_r²SCAN": "2 Al at 1.78 to 1.88 Å, 1 Zn at 2.07 Å and 1 La at 2.12 Å", "Bader_charge_in_r²SCAN_e": -1.51, "against": "the line of O in the perfect crystal", "shift_eV": {"r²SCAN": -1.51, "HSE06": -1.48, "PBEsol": -1.43}, "agreement_between_methods": "The three methods agree on the sign. They span 0.08 eV, or 5% of their mean size.", "parts_in_r²SCAN_eV": {"initial_state": -1.19, "screening": -0.32}, "alignment_and_images_included_in_r²SCAN_eV": -0.2, "reference_sites_in_r²SCAN": [{"neighbours": "4 Al at 1.86 to 1.97 Å", "Bader_charge_e": -1.68}]}, {"line": "Al 2p", "atom": "Al15", "which": "of the Al at and around the defect, the one with the largest initial-state shift, which is on or near a site of its own, 2.8 Å from the nearest part of the defect", "neighbours_in_r²SCAN": "6 O at 1.84 to 1.98 Å", "Bader_charge_in_r²SCAN_e": 2.52, "against": "the line of Al in the perfect crystal", "shift_eV": {"r²SCAN": -0.67, "HSE06": -0.66, "PBEsol": -0.64}, "agreement_between_methods": "The three methods agree on the sign. They span 0.03 eV, or 5% of their mean size.", "parts_in_r²SCAN_eV": {"initial_state": -0.64, "screening": -0.03}, "alignment_and_images_included_in_r²SCAN_eV": -0.19, "reference_sites_in_r²SCAN": [{"neighbours": "6 O at 1.86 to 1.97 Å", "Bader_charge_e": 2.52}]}], "structure_in_r²SCAN": {"shape": "One Zn lies on a 6-fold site of Al, with 6 O at 1.91 to 2.27 Å. One La lies 0.58 Å from a 6-fold site of Al, with 10 O at 2.12 to 3.05 Å. Those two atoms are 3.27 Å apart.", "largest_force_eV_per_Å": 0.03, "triplet_above_the_closed_shell_at_this_structure_and_k_point_eV": 6.72, "nearest_and_most_shifted_atoms": {"columns": "atom, x, y and z (Å from the defect's middle), Bader charge (e), and initial-state shift (eV; Al 2p, O 1s and Zn 2p) from its own site in the perfect crystal, or for one of the defect's own atoms from its reference", "rows": ["Zn1 -0.016 1.375 0.881 +1.35 +0.18", "La2 0.017 -1.375 -0.881 +2.04 –", "O3 0.821 2.948 1.577 -1.59 -0.54", "O4 -1.813 1.207 1.633 -1.60 -0.66", "O5 1.022 -0.209 1.497 -1.60 -0.25", "O6 -1.030 0.456 -0.678 -1.51 -1.19", "O7 2.146 -1.543 -0.598 -1.59 -0.75", "O8 -1.117 -3.192 -0.598 -1.59 -0.70", "O9 1.533 1.265 -0.700 -1.63 -0.67", "O10 -0.698 2.794 -0.759 -1.63 -1.25", "O11 0.733 -0.060 -2.859 -1.63 -0.90", "O12 -1.522 -1.478 -2.856 -1.64 -0.77", "O13 0.831 -2.729 -2.843 -1.64 -0.74", "Al14 0.037 4.091 0.212 +2.52 -0.60", "Al15 -0.007 1.429 -1.926 +2.52 -0.64", "O16 -1.583 -1.337 1.446 -1.67 -0.03"]}, "references": {"Zn_Al(-1)": "One Zn lies on a 6-fold site of Al, with 6 O at 1.94 to 2.19 Å."}, "primitive_cell_Å": ["-4.7596 0.0000 0.0000", "2.3798 -4.1219 0.0000", "-2.3798 1.3740 4.3321"], "supercell_matrix": [[-2, -3, -1], [0, 2, -1], [3, 0, -1]], "nearest_image_Å": 12.7}, "run_times": ["r²SCAN relaxation in VASP, with core levels and a triplet's single point, 2 runs (190 atoms): 609 to 807 s each on 16 vCPUs (AMD EPYC).", "r²SCAN relaxation of the perfect cell in VASP, with core levels (190 atoms): 185 s on 16 vCPUs (Intel Xeon).", "r²SCAN single point in VASP, and its Bader charges in critic2, 3 runs (190 atoms): 348 to 535 s each on 16 vCPUs (AMD EPYC, Intel Xeon).", "r²SCAN single points without a core hole and with each, in VASP, from a semilocal warm-up, 4 runs (190 atoms): 408 to 1,382 s each on 16 vCPUs (AMD EPYC).", "HSE06 single point without a core hole, in VASP, from a semilocal warm-up, 3 runs (190 atoms): 898 to 1,192 s each on 16 vCPUs (AMD EPYC).", "HSE06 single point with a core hole, in VASP, from a semilocal warm-up, 6 runs (190 atoms): 964 to 1,666 s each on 16 vCPUs (AMD EPYC, Intel Xeon).", "PBEsol single points without a core hole and with each, in VASP, from a semilocal warm-up, 4 runs (190 atoms): 172 to 470 s each on 16 vCPUs (AMD EPYC, Intel Xeon).", "PBEsol single point without a core hole, in VASP, from a semilocal warm-up (190 atoms): 137 s on 16 vCPUs (AMD EPYC)."]}